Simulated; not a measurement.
{"formula": "La2PdPtGe4", "space_group": "Amm2", "property": "Bader charges", "method": {"name": "r²SCAN, with Bader's analysis of the density", "program": "our DFT code", "known_error": "In our tests on over 100 crystals, our DFT code's and VASP's mean charges of an element differed by 0.01 e in the median, and by about 0.3 e at most, in perchlorates, where our DFT code's match a calculation with all the electrons."}, "notes": ["Sites are numbered by element in the order of the structure's list, and are given only where an element's atoms differ by 0.05 e or more.", "A Bader charge is not an oxidation state: in a salt it's usually smaller, and in an alloy it also counts how the atoms share the space.", "Our own script averages the atoms' charges, and gives any maximum of the density on a bond between two like atoms of a non-metal or metalloid to those atoms.", "Electrons between the atoms, as in an electride, count as an atom's unless the density has a maximum there.", "The values leave out spin–orbit coupling."], "structure": {"cell": {"a": 4.43, "b": 4.41, "c": 17.358}, "sites": [["La", "2a", 0, 0, 0], ["La", "2b", 0.5, 0, 0.2169], ["Pd", "2a", 0, 0, 0.786], ["Pt", "2b", 0.5, 0, 0.4292], ["Ge", "2a", 0, 0, 0.3579], ["Ge", "2a", 0, 0, 0.6437], ["Ge", "2b", 0.5, 0, 0.5711], ["Ge", "2b", 0.5, 0, 0.8566]], "relaxed_in": "r²SCAN", "starting_structure": "a calculated one from the Open Quantum Materials Database"}, "values": {"mean_charges_e": {"La": 1.58, "Pd": -0.84, "Pt": -1.26, "Ge": -0.26}, "charges_of_unlike_sites_e": {"Ge1": 0.1, "Ge2": -0.69, "Ge3": -0.57, "Ge4": 0.1}, "mean_basin_volumes_Å3": {"La": 22.4, "Pd": 20.3, "Pt": 23.4, "Ge": 20.3}}, "ground_state": {"method": "r²SCAN", "program": "our DFT code", "energy_above_hull_meV_per_atom": 1, "magnetic_order": "none"}, "run_times": {"this_property": ["Our DFT code, r²SCAN single point with Bader charges (8 atoms, 540 k-points): 49 s on 4 vCPUs (AMD EPYC)."]}}